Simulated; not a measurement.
{"formula": "YFe4Sb12", "space_group": "Im-3", "property": "Bader charges", "method": {"name": "r²SCAN, with Bader's analysis of the density", "program": "our DFT code", "known_error": "In our tests on over 100 crystals, our DFT code's and VASP's mean charges of an element differed by 0.01 e in the median, and by about 0.3 e at most, in perchlorates, where our DFT code's match a calculation with all the electrons."}, "notes": ["A Bader charge is not an oxidation state: in a salt it's usually smaller, and in an alloy it also counts how the atoms share the space.", "Our own script averages the atoms' charges, and gives any maximum of the density on a bond between two like atoms of a non-metal or metalloid to those atoms.", "Electrons between the atoms, as in an electride, count as an atom's unless the density has a maximum there.", "The values leave out spin–orbit coupling.", "The remaining notes are on the crystal's structure and ground state.", "r²SCAN puts the magnetic metals Cr, Fe and Co too low in energy beside many of their compounds, so one that has been made can seem unstable, most of all where that element is among its competing phases.", "r²SCAN can give a metal moments that are too large, or that the real one lacks, and can choose the wrong order."], "values": {"mean_charges_e": {"Y": 1.67, "Fe": -0.03, "Sb": -0.13}, "mean_basin_volumes_Å3": {"Y": 17.6, "Fe": 13.3, "Sb": 26.2}}, "structure": {"cell": {"a": 9.166}, "sites": [["Y", "2a", 0, 0, 0], ["Fe", "8c", 0.25, 0.25, 0.25], ["Sb", "24g", 0, 0.1598, 0.3342]], "relaxed_in": "r²SCAN", "starting_structure": "a calculated one from the Alexandria database"}, "ground_state": {"method": "r²SCAN", "program": "our DFT code", "energy_above_hull_meV_per_atom": 88, "magnetic_order": "antiferromagnetic"}, "run_times": {"this_property": ["Our DFT code, r²SCAN single point with Bader charges (34 atoms, 128 k-points, spin-polarised): 98 s on 16 vCPUs (Intel Xeon)."]}}